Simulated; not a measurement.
{"kind": "the pinning of a ferroelectric domain wall by a point defect", "material": "Hf₀.₅Zr₀.₅O₂ (ordered, in planes that alternate along c)", "phase": "the polar orthorhombic phase (Pca2₁), with its long axis a, its polar and spacer layers of oxygen stacked along b, and its polar axis c. Its non-polar parent is taken as the cubic fluorite", "condition": "on its own relaxed lattice", "wall": "180° wall on (010), with the tetragonal pattern reversed and the polar layers in register, which is locally Pbca", "domains": "B is A under the operation (a,b,−c) about a cation's site of the cubic fluorite. The tetragonal pattern is the oxygen columns' alternating shift along a.", "route": "As the wall moves, the threefold oxygens pass through the cations' plane, into the next tetrahedron along c. A layer that is half switched shears towards the monoclinic phase, and isn't counted as a form of this wall.", "defect": "Ti in place of Hf, neutral", "site": "at (0, 0, 0) of the non-polar parent's cell", "method": "Plane-wave PAW DFT at 0 K, with no applied field and no zero-point energy, in our DFT code, whose builds are named with the runs below. The main method is r²SCAN+rVV10, on whose forces the structures were relaxed. The periodic cell has 168 sites and two walls, and is 35 Å long. Its vectors are held at the clean cell's, midway through a step. The defect repeats every 7.3 Å along the wall, one to 53 Å², and every energy is for that area. One wall was put at 4 places, 5.0 Å apart. At each, the defect began on its own site, wherever the switching had carried that, and its diffusion wasn't searched. Deep in a domain the defect lies 11.3 Å or more from either wall. Each time DFT relaxed it, the learned potential PET-MAD then relaxed 11 shaken copies, and DFT tried the lowest other forms that it found, and those from the wall's other places, if any. PET-MAD also relaxed up to 8 starts each time with one nearby oxygen moved by about 1 Å. DFT tried up to three low forms from those, and any like forms from the other places, short of a hop, which lowered none of the structures. A wall's stated distance leaves out any slide or lean of under a fifth of a step. At its lowest place, the host's moves and any empty site count from a clean cell whose wall lies only about there, which can shift them by 0.1 Å or more. A climbing elastic band joins each place to the next. It began on the clean wall's path, and on another too where PET-MAD found a lower one from other orders of the moving rows. The values in r²SCAN, PBEsol, LDA and HSE06 are single points on the main method's structures, stretched to each one's own lattice, which tend to agree better than separate relaxations would. VASP 6.6.1 repeated the main method's points, with its own PAW potentials at 600 eV. Our DFT code's energies are on a shifted 2×2×1 k-mesh, at a cutoff of 540 eV (510 in HSE06). Its search for lower electronic states was on for each of those points, which were closed shells, without spin.", "numerical_checks": "For 55 cases in AlN, GaN and ZnO, a cell of 1.5 or 2 times the area, with longer columns, changed 54 bindings by 0.012 eV on average (7% of their mean size, and 0.15 eV at most, though some under 0.04 eV rose by half or more), and one by 0.22 eV, or 46% (GaN's N vacancy with a charge of +3, which took another form in the wider cell). But the barrier through the defect, less the clean wall's, fell in 46 of the 47 that have one, on average by about 100% of its mean size, and in nine enough to change its sign. For three defects in PbTiO₃, at 2.25 times the area, those two changes were 27% and 87%. For six at HfO₂'s Pbca wall, at twice the area, they were 7% and 104%, and for a charged vacancy the second changed sign. At another of HfO₂'s (010) walls three bindings fell by 8 to 38%, most for a charged vacancy that had held the wall partway through a step. So barriers, and such bindings, hold only for the cell that is named. Other walls of fluorites, and the niobates, hadn't been compared so. In 16 cases VASP's bindings on the same structures differed by 4% on average. Three times as many shaken copies changed none of 15 defects in AlN, HfO₂ and PbTiO₃ by over 1 meV, but shakes can miss a lower form altogether. Only fluorites can have had such starts, and the method says if they did. ", "series": ["The 180° wall on (010), with the tetragonal pattern reversed and the polar layers in register, which is locally Pbca, moving so that the threefold oxygens pass through the cations' plane, into the next tetrahedron along c, in Hf₀.₅Zr₀.₅O₂ (ordered, in planes that alternate along c), on its own relaxed lattice, with a defect at (0, 0, 0) of the non-polar parent's cell, in a supercell of 168 sites, changing the defect", "The 180° wall on (010), with the tetragonal pattern reversed and the polar layers in register, which is locally Pbca, moving so that the threefold oxygens pass through the cations' plane, into the next tetrahedron along c, with Ti in place of a cation, neutral, at (0, 0, 0) of the non-polar parent's cell, in a supercell of 168 sites, changing the crystal"], "lab_check": "No measured wall energy, barrier or binding energy was found for HfO₂ or ZrO₂, so these values are unchecked. Of the first twelve 180° walls calculated in Hf₀.₅Zr₀.₅O₂, the main method's lowest is the one that is locally Pbca, which is the one that has been imaged (PMC8814215). That is a weak test, since earlier calculations agree. A preprint's line scans find more La at two of HfO₂'s walls than in the domains (arXiv:2603.15041), and our mark, set beforehand, was that La paired with a vacancy binds by over 0.05 eV at more than half of the walls. It does so at four of the six that were calculated, one of them by only 0.07 eV, and the other two give no binding, since the vacancy hops. That too is weak, as it tests only a sign, and our rule for telling a hop was settled after those runs.", "frame": "The wall lies in the xy plane, with the domain A above it and B below, and a step moves it upwards, so that B grows. From the non-polar parent, A's cations are shifted against its anions towards +x, and B's towards −x, and at a 90° wall both towards +z as well. A row is a line of atoms along x.", "meanings": "The binding energy is how far the lowest of the wall's places lies below the defect deep in the domain that it prefers. It's about zero or negative for a defect that repels the wall. The highest climb is the largest rise from any place to a later one as the wall passes, where steps beyond those calculated are taken to have the clean barrier.", "binding_energy_eV": {"r²SCAN+rVV10": -0.004, "r²SCAN": -0.004, "PBEsol": -0.002, "LDA": 0.004, "HSE06": -0.003, "r²SCAN+rVV10 in VASP": -0.003}, "energy_deep_in_B_less_that_deep_in_A_eV": {"r²SCAN+rVV10": 0.0, "r²SCAN": 0.0, "PBEsol": 0.0, "LDA": 0.001, "HSE06": -0.001, "r²SCAN+rVV10 in VASP": 0.0}, "clean_wall's_barrier_eV": {"r²SCAN+rVV10": 0.743, "r²SCAN": 0.774, "PBEsol": 0.729, "LDA": 0.766, "HSE06": 0.849, "r²SCAN+rVV10 in VASP": 0.757}, "barrier_of_the_step_through_the_defect_upwards_and_downwards_eV": {"r²SCAN+rVV10": [0.653, 0.661], "r²SCAN": [0.688, 0.684], "PBEsol": [0.629, 0.643], "LDA": [0.654, 0.683], "HSE06": [0.757, 0.742], "r²SCAN+rVV10 in VASP": [0.665, 0.673]}, "highest_climb_to_pass_the_defect_upwards_and_downwards_eV": {"r²SCAN+rVV10": [0.79, 0.789], "r²SCAN": [0.823, 0.824], "PBEsol": [0.772, 0.772], "LDA": [0.806, 0.81], "HSE06": [0.905, 0.905], "r²SCAN+rVV10 in VASP": [0.803, 0.803]}, "agreement": "Every method puts the defect's binding energy to the wall within 0.02 of zero. The methods agree on the sign of the barrier of the step through the defect, as the mean of its two directions, less the clean wall's, and span 14% of the largest value. The methods agree on the sign of the highest climb to pass the defect, in the harder direction, less the clean wall's barrier, and span 23% of the largest value.", "as_the_wall_passes": {"states": ["defect deep in A", "wall 8.8 Å below the defect", "top of band 1", "wall 3.8 Å below the defect", "top of band 2", "wall 1.2 Å above the defect", "top of band 3", "wall 6.3 Å above the defect", "defect deep in B"], "energies_eV": {"r²SCAN+rVV10": [0.0, 0.004, 0.79, 0.03, 0.683, 0.022, 0.759, 0.004, 0.0], "r²SCAN": [0.0, 0.003, 0.823, 0.033, 0.721, 0.037, 0.806, 0.005, 0.0], "PBEsol": [0.0, 0.003, 0.772, 0.028, 0.658, 0.014, 0.739, 0.002, 0.0], "LDA": [0.0, 0.003, 0.806, 0.025, 0.679, -0.004, 0.755, 0.0, 0.001], "HSE06": [0.0, 0.003, 0.905, 0.036, 0.793, 0.051, 0.896, 0.006, -0.001], "r²SCAN+rVV10 in VASP": [0.0, 0.003, 0.803, 0.029, 0.693, 0.021, 0.771, 0.002, 0.0]}}, "in_r²SCAN+rVV10": {"clean_wall_energy_mJ_per_m2": -31, "single_domain": {"lattice_Å": {"a": 5.251, "b": 5.039, "c": 5.063}, "change_of_polarisation_as_the_wall_passes_by_Berry_phases_µC_per_cm2": 134.4}, "deep_in_A": {"Ti in place of Hf": {"distances_to_the_nearest_counter_ions_Å": [1.87, 2.02, 2.04, 2.04, 2.06, 2.21, 2.33, 3.32], "Bader_charge": 2.36}, "furthest_move_of_a_host_atom": "O, by 0.15 Å"}, "deep_in_B": {"Ti in place of Hf": {"distances_to_the_nearest_counter_ions_Å": [1.87, 2.01, 2.04, 2.04, 2.06, 2.21, 2.33, 3.32], "Bader_charge": 2.36}, "furthest_move_of_a_host_atom": "O, by 0.15 Å"}, "at_the_lowest_of_the_wall's_places": {"Ti in place of Hf": {"distances_to_the_nearest_counter_ions_Å": [1.88, 2.01, 2.03, 2.04, 2.06, 2.21, 2.33, 3.33], "Bader_charge": 2.36}, "furthest_move_of_a_host_atom": "O, by 0.15 Å"}}, "from_the_last_filled_level_to_the_first_empty_one_on_the_k-mesh_deep_in_A_deep_in_B_and_at_the_lowest_place_eV": {"r²SCAN+rVV10": [3.48, 3.49, 3.48], "HSE06": [4.75, 4.75, 4.74], "with_the_walls_and_no_defect": {"r²SCAN+rVV10": 4.6, "HSE06": 5.72}}, "structure_in_r²SCAN+rVV10": {"about": "The atoms within 3.9 Å of the defect at the lowest of the wall's places, in Å from it.", "atoms": ["Ti 0.000 0.000 0.000", "O 0.649 -0.885 -1.520", "O -1.736 0.448 -0.919", "O 0.665 1.676 -0.938", "O -1.169 -1.374 0.954", "O 1.241 0.957 1.331", "O -1.224 1.200 1.399", "O 1.315 -1.630 1.027", "O -1.853 -2.182 -1.693", "Zr -2.485 2.259 0.058", "Zr 2.538 2.245 0.033", "Zr -2.461 -0.363 2.360", "O 3.284 0.474 -0.945", "Zr 2.540 -0.369 2.363", "Hf 0.035 2.584 2.369", "Hf 0.044 -2.643 2.353", "O 0.730 -0.923 3.387", "Zr -2.514 -0.359 -2.622", "Zr 2.545 -0.353 -2.624", "Hf 0.008 2.592 -2.636", "Hf -0.003 -2.663 -2.616", "O 0.749 -3.558 -0.971"]}, "run_times": ["r²SCAN+rVV10 relaxation of the unit cell in our DFT code, with starts or steps proposed by the learned potential PET-MAD, and its Berry phases (12 atoms): 55 s on 8 vCPUs (AMD EPYC).", "r²SCAN+rVV10 relaxations and elastic bands of a clean wall in our DFT code, with starts or steps proposed by the learned potential PET-MAD (84 atoms): 2,424 s on 8 vCPUs (AMD EPYC).", "r²SCAN+rVV10 single points in our DFT code, with a search for lower electronic states (84 atoms): 437 s on 8 vCPUs (AMD EPYC).", "r²SCAN+rVV10 relaxations and elastic bands of the clean wall in the defect's cell, in our DFT code, with starts or steps proposed by the learned potential PET-MAD (168 atoms): 2,375 s on 16 vCPUs (AMD EPYC).", "r²SCAN+rVV10 relaxations of the defect with the wall at one place, in our DFT code, with starts or steps proposed by the learned potential PET-MAD, 6 runs (168 atoms): 169 to 371 s each on 16 vCPUs (AMD EPYC, AMD EPYC 9755, AMD EPYC 9R45, Intel Xeon 6975P-C).", "r²SCAN+rVV10 relaxations in our DFT code, where the defect's forms at the wall's places differed, from each other's: 5 s on 16 vCPUs (Intel Xeon 6975P-C).", "a search by the learned potential PET-MAD for forms of the defect with one anion moved far, and r²SCAN+rVV10 relaxations in our DFT code of any low ones, 6 runs: 54 to 132 s each on 16 vCPUs (AMD EPYC, AMD EPYC 9R45, Intel Xeon).", "r²SCAN+rVV10 elastic bands of one step of the wall, in our DFT code, with starts or steps proposed by the learned potential PET-MAD, 3 runs (168 atoms): 859 to 4,531 s each on 16 vCPUs (AMD EPYC 9R45, Intel Xeon).", "r²SCAN+rVV10 single points in our DFT code, with a search for lower electronic states, 2 runs (168 atoms): 890 to 2,886 s each on 16 vCPUs (AMD EPYC, AMD EPYC 9755).", "r²SCAN relaxation of the unit cell in our DFT code, with starts or steps proposed by the learned potential PET-MAD, and its Berry phases (12 atoms): 61 s on 8 vCPUs (AMD EPYC).", "r²SCAN single points in our DFT code, with a search for lower electronic states, 2 runs (168 atoms): 510 to 2,376 s each on 16 vCPUs (AMD EPYC, Intel Xeon Platinum 8488C).", "PBEsol relaxation of the unit cell in our DFT code, with starts or steps proposed by the learned potential PET-MAD, and its Berry phases (12 atoms): 62 s on 8 vCPUs (AMD EPYC).", "PBEsol single points in our DFT code, with a search for lower electronic states, 2 runs (168 atoms): 117 to 699 s each on 16 vCPUs (AMD EPYC, AMD EPYC 9755).", "LDA relaxation of the unit cell in our DFT code, with starts or steps proposed by the learned potential PET-MAD, and its Berry phases (12 atoms): 55 s on 8 vCPUs (AMD EPYC).", "LDA single points in our DFT code, with a search for lower electronic states, 2 runs (168 atoms): 130 to 292 s each on 16 vCPUs (AMD EPYC).", "HSE06 relaxation of the unit cell in our DFT code, with starts or steps proposed by the learned potential PET-MAD (12 atoms): 60 s on 8 vCPUs (AMD EPYC).", "HSE06 single points in our DFT code, with a search for lower electronic states (168 atoms): 93 s on one H200.", "HSE06 single points in our DFT code, with a search for lower electronic states (168 atoms): 168 s on one H100."]}